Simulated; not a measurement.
{"formula": "Cd2GeO4", "space_group": "Pnma", "property": "relaxed structure and ground state", "method": {"name": "r²SCAN", "program": "VASP 6.6.1", "in_general": "The crystal is relaxed with density functional theory in VASP, a plane-wave PAW code, using r²SCAN, a meta-GGA functional, with spin. DFT starts from a learned potential's guess (PET-MAD or PET-OMat) where that lies near the starting structure, and from the starting structure too where the guess goes far. A few collinear magnetic orders are tried wherever a moment survives, and the relaxation keeps the starting symmetry unless such an order lowers it. All this is at 0 K, for perfectly ordered crystals, without zero-point energy, spin–orbit coupling, a Hubbard U or long-range dispersion forces. VASP gives the energies, forces and stresses, and our own optimiser moves the atoms and the cell, with the stress corrected for the finite cutoff."}, "values": {"volume_Å3_per_atom": 13.78, "density_g_per_cm3": 6.22, "formation_energy_eV_per_atom": -1.559, "cohesive_energy_eV_per_atom": 4.02, "band_gap_eV": 1.71, "least_direct_gap_eV": 1.71, "magnetic_order": "none"}, "structure": {"cell": {"a": 11.186, "b": 6.597, "c": 5.227}, "sites": [["Cd", "4a", 0, 0, 0], ["Cd", "4c", 0.2197, 0.25, 0.4878], ["Ge", "4c", 0.4016, 0.25, 0.9323], ["O", "4c", 0.0474, 0.25, 0.711], ["O", "4c", 0.4036, 0.25, 0.2666], ["O", "8d", 0.1653, 0.5385, 0.2786]], "relaxed_in": "r²SCAN", "starting_structure": "a measured one from the Crystallography Open Database", "before_relaxation": {"space_group": "Pnma", "cell": {"a": 11.12, "b": 6.57, "c": 5.19}, "sites": [["Cd", "4a", 0, 0, 0], ["Cd", "4c", 0.221, 0.25, 0.478], ["Ge", "4c", 0.4, 0.25, 0.93], ["O", "4c", 0.041, 0.25, 0.706], ["O", "4c", 0.4, 0.25, 0.254], ["O", "8d", 0.164, 0.528, 0.276]]}}, "measured": ["Measured at an unlisted temperature: a = 11.120 Å, b = 6.570 Å and c = 5.190 Å (Kristallografiya 17, 217, 1972; COD 1525661). The relaxed volume is 1.7% larger. In the measured cell, the relaxed fractional coordinates put every atom within 0.08 Å of its measured place."], "notes_on_the_results": {"notes": ["Relaxed Cd₂GeO₄: space group Pnma, 28 atoms in the primitive cell, 13.78 Å³ per atom, 6.22 g/cm³", "Neighbours: Cd1 has 6 O (2 at 2.30, 2 at 2.32 and 2 at 2.37 Å) [CdO₆ octahedron, angles 72 to 108°]. Cd2 has 6 O at 2.25 to 2.43 Å [CdO₆ octahedron, angles 70 to 113°]. Ge has 4 O (1 at 1.75, 2 at 1.78 and 1 at 1.80 Å) [GeO₄ tetrahedron, angles 101 to 117°]. O1 has 1 Ge at 1.80 Å and 3 Cd (1 at 2.25 and 2 at 2.30 Å). O2 has 1 Ge at 1.75 Å and 3 Cd (2 at 2.32 and 1 at 2.36 Å). O3 has 1 Ge at 1.78 Å and 3 Cd (1 at 2.28, 1 at 2.37 and 1 at 2.43 Å). The shortest Cd–Ge distance is 3.01 Å and Cd–Cd 3.30 Å.", "Formation energy: −1.559 eV per atom, from hcp Cd (space group P6_3/mmc), Ge (space group Fd-3m) and O₂ molecules.", "Magnetism: no moments survive from a start with parallel spins.", "Band gap (r²SCAN): 1.71 eV, direct, at Γ."]}, "run_times": {"this_calculation": ["The learned potential PET-MAD, first guess at the structure, which DFT may not use (28 atoms): 11 s on 4 vCPUs (AMD EPYC).", "VASP, r²SCAN single point (28 atoms, 18 k-points, spin-polarised, light settings): 15 min on 4 vCPUs (AMD EPYC).", "VASP, r²SCAN single point (28 atoms, 60 k-points): 5.1 min on 16 vCPUs (AMD EPYC).", "The learned potential PET-OMat, finite-difference Hessian to precondition DFT's relaxation (28 atoms): 12 s on 4 vCPUs (AMD EPYC).", "VASP, r²SCAN relaxation (28 atoms, 18 k-points, 2 steps): 13 min on 16 vCPUs (AMD EPYC).", "VASP, r²SCAN single point with band energies (28 atoms, 24 k-points, bands at 58 k-points): 7.5 min on 16 vCPUs (Intel Xeon).", "Together these used 7.7 vCPU-hours."]}}